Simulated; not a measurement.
{"formula": "CaNiPt3O8", "space_group": "R-3m", "property": "lattice thermal conductivity", "of": {"temperature_K": 300}, "method": {"name": "the phonons' Boltzmann equation with three-phonon, four-phonon and isotope scattering but none by spins, and wave-like tunnelling between branches, on forces from r²SCAN+U", "program": "The DFT code, phono3py 4.13 and FourPhonon 1.3, with our own scripts for the force constants", "known_error": "In our test of r²SCAN near 300 K on 44 crystals that are bonded in three dimensions, it lay typically 13% above single crystals' measured values and 50% above polycrystals', and one in ten was off by a factor of 2. None of those was a metal or a magnet, or held hydrogen."}, "notes": ["Ni and Pt are ordered here on sites with like surroundings, over which a real sample may mix them at random. The conductivity is the ordered model's. Scattering by disorder is left out, so the disordered alloy's may be several times lower, above all where it mixes unlike masses.", "The conductivity is a mean over directions, for the perfect lattice as it is at 0 K, whether or not that survives to this temperature.", "The force constants were fitted to the forces in 46 randomly displaced supercells, with Born charges found by perturbation theory with PBEsol+U, on the crystal as relaxed in that, with a U of 6.2 eV on Ni.", "The strongest bonds set the cubic forces' share, which says little of a loosely held atom.", "The carriers' medians are weighted by the heat that each mode carries, and that of the free path needn't be the product of the other two. These medians follow whichever modes still carry the heat, so more scattering can raise them.", "The carriers' speed along a direction is only its part that way, and the figures that name no direction are of the mean.", "Branches are counted from the lowest at each wavevector.", "The phonons' mesh has 729 wavevectors, and a listed mode's share of the heat is that of all its equivalent wavevectors together. The modes nearest Γ also stand for the longer waves that the mesh misses, so their shares, and those of the lowest frequencies, depend on the mesh.", "Tunnelling between branches is in the conductivity, and is left out of the shares of the heat and of the medians.", "The grains' walls are taken to scatter every phonon. The values by axis within one grain include tunnelling.", "An element's sites are numbered in the order in which the structure lists them.", "The heat capacity and the diffusivity too are the vibrations' alone.", "Wavevectors q are in the reciprocal axes of the conventional cell.", "The values leave out spin–orbit coupling.", "The remaining notes are on the crystal's structure and ground state.", "In our tests on oxides of divalent Mn or Ni, the gap in r²SCAN with a U was mostly too narrow, by up to 1.8 eV.", "r²SCAN+U can choose the wrong magnetic order, or give one to a crystal that really has none."], "structure": {"cell": {"a": 6.175, "c": 16.237}, "sites": [["Ca", "3a", 0, 0, 0], ["Ni", "3b", 0, 0, 0.5], ["Pt", "9d", 0.5, 0, 0.5], ["O", "6c", 0, 0, 0.2259], ["O", "18h", 0.1607, 0.8393, 0.1036]], "relaxed_in": "r²SCAN+U (U = 2.4 eV on Ni)", "starting_structure": "a calculated one, made by putting other elements into a structure from the Materials Project or the Crystallography Open Database and relaxing it with the learned potential PET-OMat"}, "values": {"conductivity_W_per_m_K": 22, "conductivity_by_axis_W_per_m_K": {"a": 31, "b": 31, "c": 4.5}, "isotopically_pure_conductivity_W_per_m_K": 22, "conductivity_in_100_nm_grains_W_per_m_K": 11, "conductivity_by_axis_within_one_100_nm_grain_W_per_m_K": {"a": 15, "b": 15, "c": 2.3}, "frequency_below_which_heat_is_carried_in_100_nm_grains_cm-1": {"50%": 87, "90%": 227}, "percent_of_heat_by_the_lowest_three_branches_in_100_nm_grains": 67, "lattice_thermal_diffusivity_mm2_per_s": 9.9, "isochoric_heat_capacity_MJ_per_m3_K": 2.23, "heat_carriers": {"median_free_path_nm": 110, "median_speed_km_per_s": 3.3, "median_lifetime_ps": 27, "percent_of_heat_capacity_that_carries_half_the_heat": 1.4}, "heat_carriers_along_the_best_direction": {"median_speed_km_per_s": 2.9, "median_lifetime_ps": 27, "percent_of_heat_capacity_that_carries_half_the_heat": 0.81}, "heat_carriers_along_the_worst_direction": {"median_speed_km_per_s": 1.4, "median_lifetime_ps": 44, "percent_of_heat_capacity_that_carries_half_the_heat": 0.3}, "frequency_below_which_heat_is_carried_cm-1": {"50%": 69, "90%": 146}, "percent_of_heat_by_frequency_cm-1": {"0 to 25": 8, "25 to 50": 28, "50 to 75": 22, "75 to 100": 14, "100 to 125": 14, "125 to 150": 5, "150 to 175": 2, "175 to 200": 2, "200 to 225": 1, "225 to 250": 1, "over 250": 4}, "percent_of_heat_by_branch": {"1": 12, "2": 29, "3": 40, "4": 5, "5": 2, "6": 2, "7 to 39": 10}, "modes_that_carry_the_most_heat": [{"branch": 3, "at": "q = (1/9, 0, 0)", "equivalent_wavevectors": 6, "frequency_cm-1": 40, "speed_km_per_s": 5.7, "lifetime_ps": 160, "percent_of_heat": 8.1}, {"branch": 2, "at": "q = (1/9, 0, 0)", "equivalent_wavevectors": 6, "frequency_cm-1": 23, "speed_km_per_s": 3.4, "lifetime_ps": 260, "percent_of_heat": 4.6}, {"branch": 3, "at": "q = (1/9, 0, 1/3)", "equivalent_wavevectors": 6, "frequency_cm-1": 42, "speed_km_per_s": 5.2, "lifetime_ps": 80, "percent_of_heat": 3.0}, {"branch": 2, "at": "q = (0, 1/9, 1/3)", "equivalent_wavevectors": 6, "frequency_cm-1": 25, "speed_km_per_s": 3.0, "lifetime_ps": 220, "percent_of_heat": 2.8}, {"branch": 3, "at": "q = (1/9, 1/9, 1/3)", "equivalent_wavevectors": 12, "frequency_cm-1": 69, "speed_km_per_s": 5.4, "lifetime_ps": 41, "percent_of_heat": 2.6}, {"branch": 3, "at": "q = (0, 1/9, 1/3)", "equivalent_wavevectors": 6, "frequency_cm-1": 43, "speed_km_per_s": 5.2, "lifetime_ps": 48, "percent_of_heat": 1.8}, {"branch": 3, "at": "q = (1/9, 1/9, 0)", "equivalent_wavevectors": 6, "frequency_cm-1": 68, "speed_km_per_s": 5.6, "lifetime_ps": 49, "percent_of_heat": 1.8}, {"branch": 2, "at": "q = (1/9, 1/9, 1/3)", "equivalent_wavevectors": 12, "frequency_cm-1": 42, "speed_km_per_s": 3.3, "lifetime_ps": 64, "percent_of_heat": 1.6}], "heat_capacity_weighted_anharmonic_linewidth_percent_of_frequency": 1.0, "cubic_forces_at_classical_thermal_displacements_percent_of_harmonic": 13, "four_phonon_percent_of_heat_carrying_phonons_scattering": 5, "tunnelling_percent_of_conductivity": 1}, "ground_state": {"method": "r²SCAN+U", "program": "dft", "energy_above_hull_meV_per_atom": 13, "magnetic_order": "antiferromagnetic"}, "notes_on_the_results": {"notes": ["The forces are those of the antiferromagnetic state that was calculated, at 0 K. Its spins then have less symmetry than the crystal, so the fit averages the force constants over their domains, and misses the harmonic forces by 1.1%. Heat that the spins carry is left out, and so is their scattering of phonons. That scattering would lower the lattice's part, above all where the spins are disordered. In our test at 300 K, MnF₂, MnO and MnTe, and NiO and Fe₂O₃ with a U, came out at 0.7 to 1.4 times their measured conductivities, but Cr₂O₃ at 3.4 times.", "The conductivity would be 5% higher without four-phonon scattering, and unchanged in the relaxation-time approximation.", "Our own correction for the longest sound waves, which phono3py's mesh samples poorly, gives 11% of the conductivity.", "By the fitted force constants, the lowest optical mode at Γ is 128 cm⁻¹, with 53% of its kinetic energy on Pt and 41% on Ca; and the lowest mode of the waves that double the cell, at q = (0, 0, 3/2), is 37 cm⁻¹, moving the atoms mostly perpendicular to c, with 78% of its kinetic energy on Pt and 15% on O (11% on O2). Under 40 cm⁻¹ the fit can be off by tens of cm⁻¹, and can hide a weak instability. A mode can be low because its atoms are heavy, so these shares needn't show which atom is held most loosely.", "A separate calculation of its harmonic spectrum, by frozen waves, found no imaginary mode at its own wavevectors."]}, "run_times": {"this_property": ["Drawing of randomly displaced supercells: 2 s on 4 vCPUs (AMD EPYC).", "r²SCAN+U single point, 50 runs (spin-polarised): from 16 s (78 atoms, 2 k-points) to 98 s (130 atoms, 6 k-points) on 16 vCPUs, summing to 39 min.", "PBEsol+U single point (26 atoms, 30 k-points, spin-polarised): 27 s on 4 vCPUs (AMD EPYC).", "PBEsol+U single point (26 atoms, 108 k-points, spin-polarised): 20 s on 16 vCPUs (AMD EPYC).", "PBEsol+U relaxation (26 atoms, 30 k-points, spin-polarised, 5 steps): 15 s on 16 vCPUs (AMD EPYC).", "PBEsol+U single point with band energies, 3 runs (26 atoms, 108 k-points, spin-polarised): from 23 s (bands at 59 k-points) to 36 s (bands at 63 k-points) on 16 vCPUs (AMD EPYC), summing to 92 s.", "PBEsol+U DFPT permittivity and Born charges with their ground state (26 atoms, 64 k-points, further k-points of its own for the field's response, spin-polarised): 2.9 min on 16 vCPUs (AMD EPYC).", "phono3py and FourPhonon, phonon Boltzmann transport with three-phonon scattering and randomly sampled four-phonon processes, after a fit of force constants to given forces (13 atoms, 729 three-phonon q-points): 4.8 min on 16 vCPUs (AMD EPYC).", "Together these used 13 vCPU-hours."]}}